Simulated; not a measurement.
{"formula": "Rb2PuI6", "space_group": "P-1", "property": "electric field gradients and quadrupole couplings", "method": {"name": "r²SCAN+rVV10", "program": "dft", "known_error": "In our tests on 74 crystals, none a known magnet or with a U, 83 quadrupole couplings lay typically 10% from the measured ones, but small ones can be far off, and in four salts with nearly degenerate d orbitals Fe's Mössbauer splittings were mostly 1.6 to 3 times too large."}, "notes": ["The gradients are for atoms at rest. Vzz is the tensor's principal value of largest size. A coupling is the size of eQVzz/h, for the isotope's tabulated quadrupole moment Q (Stone, IAEA, INDC(NDS)-0833, 2021). A site's number counts its element's sites in the structure's order.", "Spin–orbit coupling is left out, which can move the gradients at and beside Pu and I. In our tests it moved some heavy elements' by next to nothing, and Bi's in Bi₂Se₃ by over half.", "The gradients are those of the magnetic state, whose order, uneven filling of the orbitals or slight distortion can give a site a gradient or an asymmetry that the structure's symmetry forbids. Where it makes a site's atoms differ, the largest is given. An NQR line leaves out the hyperfine field of that order, which would split it.", "The remaining notes are on the crystal's structure and ground state.", "A partly filled 5f shell has several states in r²SCAN, and a calculation can end in one that is up to 0.1 eV per atom above the lowest, with another gap and another ranking of the magnetic orders. An order of the 5f electrons can distort a crystal far more here than it really does: in our tests it strained a cubic one by 3.5%.", "r²SCAN puts the filled 5f levels of plutonium too high and the empty ones too low, so the real gap may be much wider than r²SCAN's, as it was by 1.5 to 2 eV in our tests of three dioxides.", "r²SCAN+rVV10 can choose the wrong magnetic order, or give one to a crystal that really has none."], "caution": "The crystal's structure or ground state is in some doubt; see the notes after the results.", "values": {"sites": {"Rb": {"Vzz_1e21_V_per_m2": -1.67, "asymmetry": 0.18, "isotope": "87Rb", "quadrupole_coupling_size_MHz": 5.39, "highest_NQR_line_MHz": 2.71}, "Pu": {"Vzz_1e21_V_per_m2": null}, "I1": {"Vzz_1e21_V_per_m2": 14.1, "asymmetry": 0.27, "Vzz_axis": "towards a neighbouring Pu", "isotope": "127I", "quadrupole_coupling_size_MHz": 235, "highest_NQR_line_MHz": 69.6}, "I2": {"Vzz_1e21_V_per_m2": 12.7, "asymmetry": 0.14, "Vzz_axis": "towards a neighbouring Pu", "isotope": "127I", "quadrupole_coupling_size_MHz": 211, "highest_NQR_line_MHz": 63.0}, "I3": {"Vzz_1e21_V_per_m2": 14.6, "asymmetry": 0.3, "Vzz_axis": "towards a neighbouring Pu", "isotope": "127I", "quadrupole_coupling_size_MHz": 243, "highest_NQR_line_MHz": 71.5}}}, "structure": {"cell": {"a": 7.984, "b": 8.072, "c": 8.249, "alpha": 117.73, "beta": 118.81, "gamma": 90.2}, "sites": [["Rb", "2i", 0.2557, 0.7472, 0.5002], ["Pu", "1a", 0, 0, 0], ["I", "2i", 0.2007, 0.3164, 0.0064], ["I", "2i", 0.2336, 0.2498, 0.4919], ["I", "2i", 0.3176, 0.8047, 0.0104]], "relaxed_in": "r²SCAN+rVV10", "starting_structure": "a calculated one, made by putting other elements into a structure from the Materials Project or the Crystallography Open Database and relaxing it with the learned potential PET-OMat"}, "ground_state": {"method": "r²SCAN+rVV10", "program": "dft", "energy_above_hull_meV_per_atom": 13, "magnetic_order": "antiferromagnetic"}, "notes_on_the_results": {"notes": ["In 10²¹ V/m², Vzz comes out as −17.1 (asymmetry 0.29) at Pu. That isn't given as a value, since the f shell may be partly filled, and this calculation can't be relied on for which of its orbitals are filled.", "By Löwdin's projections, I1's p orbital along the axis of Vzz holds 1.67 electrons, and the two across it 1.82 each on average; I2's p orbital along the axis of Vzz holds 1.69 electrons, and the two across it 1.83 each on average; I3's p orbital along the axis of Vzz holds 1.67 electrons, and the two across it 1.82 each on average. These counts move charge from anions to cations, so they compare only between sites with like neighbours, and to about 0.03 electron. In our tests an imbalance of under 0.2 electron followed the gradient poorly.", "The remaining notes are on the crystal's structure and ground state.", "The crystal's relaxation began in space group R-3 with 9 atoms in the primitive cell, and didn't keep that symmetry.", "Another structure of this formula, one from Alexandria in space group P2_1/c, lies 6 meV per atom below the crystal.", "The ground state's moments on plutonium are the spins alone, without the orbital moments that spin–orbit coupling brings. The real moments on plutonium, and their order, may be quite different, or they may vanish.", "The ground state's band edges weren't searched for again with spin–orbit coupling, so its gap with that may be too wide."]}, "run_times": {"this_property": ["r²SCAN+rVV10 single point with electric field gradients (18 atoms, 64 k-points, spin-polarised): 3.1 min on 16 vCPUs (Intel Xeon).", "r²SCAN+rVV10 single point (18 atoms, 64 k-points, spin-polarised): 3.3 min on 16 vCPUs (Intel Xeon).", "Together these used 1.7 vCPU-hours."]}}